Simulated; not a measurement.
{"formula": "CuMgInF6", "space_group": "P4_2nm", "property": "optical response and colour of a metal", "method": {"name": "r²SCAN", "program": "dft", "known_error": "In our tests on 21 metals, its reflectance near 633 nm missed the measured one by 4 percentage points in the median, but by 19 to 28 in copper, TiN and AuAl₂, and in an earlier test by 38 in VN."}, "notes": ["The spectrum is that of independent particles, without local fields or spin–orbit coupling. The free electrons' damping isn't calculated, but taken as 0.1 eV. The transitions between bands are smeared by 0.1 eV, and their lifetimes, which would smooth peaks and dips, are left out.", "A reflectance is a flat surface's at normal incidence, and the colour is that of its mirror reflection in daylight. They and ε are means over polarisations. The film is free-standing and has that mean ε, and the sunlight is AM1.5G. The sphere is far smaller than the wavelength, and a value for a range is a mean over photon energy.", "Correlation, which makes the electrons of a narrow d band heavier, is left out, so the real plasma energies are probably lower.", "The remaining notes are on the crystal's structure and ground state.", "r²SCAN puts Cu's and Ag's filled d levels too high, so such a compound's gap is typically 1 to 2 eV too narrow, and can close."], "caution": "Some of these results are doubtful; see the notes after them.", "values": {"unscreened_plasma_energy_of_free_electrons_eV": null, "polarisation_of_plasmon_and_onset": "none, as they are those of the mean ε", "lowest_plasmon_eV": null, "interband_onset_eV": null, "reflectance_percent": {"450 nm": 3, "550 nm": 3, "633 nm": 6, "650 nm": 6}, "permittivity_at_633_nm": {"ε1": 2.2, "ε2": 0.97}, "interband_ε2": {"0.5 eV": 1.3, "0.75 eV": 0.86, "1 eV": 0.7, "1.25 eV": 0.63, "1.5 eV": 0.62, "2 eV": 0.97, "3 eV": 0.01, "5 eV": 0.08}, "colour_CIELAB": {"L*": 22, "a*": 11, "b*": 4, "C*": 11}, "sunlight_absorbed_by_an_opaque_piece_percent": 95, "daylight_through_a_10_nm_film_percent": 93, "width_of_hyperbolic_range_eV": 0.0, "absorption_of_a_small_sphere_in_water_um2_per_um3": {"400 to 700 nm": 3.0, "700 to 1350 nm": 2.7}, "mean_interband_ε2_from_800_to_2500_nm": 0.77}, "structure": {"cell": {"a": 4.847, "c": 9.716}, "sites": [["Cu", "2a", 0, 0, 0], ["Mg", "2a", 0, 0, 0.3332], ["In", "2a", 0, 0, 0.6682], ["F", "4c", 0.1872, 0.1872, 0.4952], ["F", "4c", 0.198, 0.198, 0.1833], ["F", "4c", 0.2124, 0.2124, 0.8224]], "relaxed_in": "r²SCAN", "starting_structure": "a calculated one from the Alexandria database"}, "ground_state": {"method": "r²SCAN", "program": "dft", "energy_above_hull_meV_per_atom": 108, "magnetic_order": "none"}, "notes_on_the_results": {"notes": ["In this method it is a semimetal, whose few free carriers depend on how the Fermi level is smeared. Their plasma energy comes out about 0.5 eV, which is too rough to count as a value, and the plasmon gets none either.", "Up to 8 eV, the mean ε₂ of the transitions between bands has local peaks of 0.97 at 2.0 eV and 0.24 at 3.8 eV. It is already over 1 at 0.3 eV, the lowest energy that is looked at, so no onset is given. But it falls under 1 higher up. Counting only energies below 5 eV, it stays there longest from 0.64 eV, and that stretch ends at 7.15 eV.", "Between 0.5 and 5 eV, a small sphere of it in water absorbs with its most prominent peak at 2.06 eV, where its cross-section for each volume is 6.5 μm² per μm³ and ε is 1.9 + 0.93i for the polarisation that absorbs most. The sphere's plasmon needs ε₁ near −3.5 and a small ε₂."]}, "run_times": {"this_property": ["r²SCAN single point with independent-particle optics (18 atoms, 294 k-points, 147-point k-mesh for the optics, 158 bands, k·p interpolation between the k-points): 95 s on 4 vCPUs (AMD EPYC)."]}}